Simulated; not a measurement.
{"formula": "BiMn2O5", "space_group": "Pbam", "property": "the elastic constants, and the bulk, shear and Young's moduli, in HSE06", "method": {"name": "small strains in HSE06, starting from the crystal as relaxed in HSE06", "program": "dft", "run_in": "HSE06", "as_run": ["The DFT code strained the relaxed crystal in HSE06. Its stresses aren't corrected for its coarse k-mesh, since r²SCAN may not hold this insulator's state."], "by_quantity": ["bulk modulus: HSE06, Hill's mean"], "in_general": "The crystal is relaxed in HSE06, with D3 dispersion if its ground state is in HSE06+D3 or has layers, chains or molecules, and strained slightly along each independent direction, in its magnetic order. Each cell's atoms are relaxed on a coarse k-mesh, and r²SCAN's change of stress on a fine one corrects for that, except in magnetic, correlated or nearly gapless insulators. The moduli are Hill's means at 0 K. The DFT code relaxes the crystal and each strained cell's atoms, and gives the stresses. Our own scripts combine them and fit the constants."}, "notes": ["The DFT code strained the relaxed crystal in HSE06. Its stresses aren't corrected for its coarse k-mesh, since r²SCAN may not hold this insulator's state."], "values": {"bulk_modulus_in_HSE06_in_GPa": 140, "shear_modulus_in_HSE06_in_GPa": 74, "Young's_modulus_in_HSE06_in_GPa": 190}, "structure": {"cell": {"a": 7.607, "b": 8.51, "c": 5.731}, "sites": [["Bi", "4g", 0.1633, 0.3356, 0], ["Mn", "4e", 0, 0, 0.2604], ["Mn", "4h", 0.0923, 0.6493, 0.5], ["O", "4f", 0, 0.5, 0.2861], ["O", "4g", 0.1517, 0.0552, 0], ["O", "4h", 0.1414, 0.0736, 0.5], ["O", "8i", 0.1127, 0.8015, 0.2543]], "relaxed_in": "HSE06", "starting_structure": "a measured one from the Crystallography Open Database"}, "notes_on_the_results": {"notes": ["Elastic constants in GPa (atoms relaxed under strains of about 1%, x along a and y in the plane of a and b): C₁₁ = 153, C₁₂ = 104, C₁₃ = 75.7, C₂₂ = 308, C₂₃ = 118, C₃₃ = 288, C₄₄ = 81.4, C₅₅ = 79.2, C₆₆ = 71.5.", "A polycrystal, by Hill's mean: bulk modulus 140 GPa, shear modulus 74.5 GPa, Young's modulus 190 GPa, Poisson's ratio 0.27."]}, "run_times": {"this_calculation": ["HSE06 relaxation in a fixed cell for the elastic constants, 7 runs (64 atoms, 6 k-points, spin-polarised): from 85 s to 2.5 min (both of those: 6 steps) on 32 vCPUs (AMD EPYC), summing to 12 min."]}}